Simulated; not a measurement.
{"formula": "CdS", "space_group": "P6_3mc", "property": "point defect", "of": {"defect": "Dy on Cd's site", "site": ["Cd", "2b", "1/3", "2/3", 0.1665]}, "method": {"name": "HSE06 supercell at one k-point, with the atoms held where r²SCAN+rVV10 left them after a search in PBEsol, and corrected for its size, with the 4f electrons of Dy held in the core, as many as Dy³⁺ has", "program": "VASP 6.6.1, with our DFT code for the band gap and the permittivities, and pydefect 0.10.1 for the correction", "known_error": "This sort of defect wasn't checked systematically, but donors' levels deeper than 0.1 eV were 0.3 eV from measured ones on average, and anion vacancies' 0.5 eV; any level at which the 4f shell of Dy gains or loses an electron is missing, and so is any charge that needs one."}, "notes": ["Charges from +1 to −1 were calculated, in a supercell of 84 atoms whose images lie 11.0 Å apart. There, at one mean-value k-point, away from Γ, VASP relaxed 13 defect structures with PBEsol, and then, with r²SCAN+rVV10, the best at each charge that the defect held. A relaxation stops, often at its first step in the second functional, once it is predicted to gain under 4 meV more in the first or 8 meV in the second, and that gain is counted. One that runs out of steps may have up to 50 meV left. The size correction (after Kumagai and Oba) uses a static permittivity of 8.8 to 8.9 by axis. Of three sites it is on the one that is lowest at a charge of +1, by 0.03 and 0.04 eV in PBEsol. Its other charges were started only there, and on another site its levels may differ.", "Only the nearest neighbours are listed, so longer bonds may be left out.", "A shallow level's depth isn't the hybrid's own, since the model takes its mass and permittivity from the study in r²SCAN.", "The remaining notes are on the crystal's structure and ground state.", "A crystal with this formula and space group has been made, but this one began from another, predicted structure, and needn't have the same arrangement of atoms.", "The gap in r²SCAN+rVV10 is typically 20 to 30% too narrow, by our tests."], "values": {"host_band_gap_eV": 2.17, "stable_charges": [1, 0], "transition_levels": [{"charges": "+1/0", "above_valence_band_eV": 2.14, "below_conduction_band_eV": 0.03, "kind": "shallow donor"}]}, "structure": {"cell": {"a": 4.139, "c": 20.245}, "sites": [["Cd", "2a", 0, 0, 0], ["Cd", "2b", "1/3", "2/3", 0.1665], ["Cd", "2b", "1/3", "2/3", 0.8332], ["S", "2a", 0, 0, 0.1252], ["S", "2b", "1/3", "2/3", 0.2917], ["S", "2b", "1/3", "2/3", 0.9584]], "relaxed_in": "r²SCAN+rVV10", "starting_structure": "a calculated one from the Alexandria database"}, "ground_state": {"method": "r²SCAN+rVV10", "program": "our DFT code", "energy_above_hull_meV_per_atom": 0, "magnetic_order": "none"}, "notes_on_the_results": {"notes": ["VASP then ran HSE06 on two of the defect's structures and on the perfect cell, with the atoms held. Those are the states that were stable in r²SCAN or might become so, and the hybrid hasn't tested any other charge. The valence-band top is the perfect cell's highest level, moved by r²SCAN's step from its k-point to the true top, and the gap of 2.2 eV is HSE06's by our DFT code.", "As the Fermi level rises through the gap, the defect's charge goes from +1 to 0. (+1/0) is shallow: no deeper state of its electron was found, and a hydrogen-like model with a calculated band mass of 0.16 free-electron masses binds it by roughly 0.028 eV. No negative state was found to be stable in the gap.", "Counting from the valence-band top, the study from r²SCAN+rVV10's energies, in the same gap, has (+1/0) shallow, about 0.028 eV from the conduction-band bottom by a hydrogen-like model.", "At a charge of +1, it has 4 S at 2.60 Å, where Cd had 4 S at 2.53 Å.", "The 4f electrons of Dy are held in the core, so any band edge, level or trapping that they would bring is left out. At a charge of −1 the extra electrons spread widely from each of the search's usual starting structures that settled in PBEsol, whose conduction band lies too low. So four distorted starting structures were relaxed again at a k-point where that band lies 0.60 eV higher. The lowest structure that kept those electrons localised was relaxed in r²SCAN+rVV10 at the usual k-point, and kept them there too."]}, "run_times": {"this_property": ["Our DFT code, r²SCAN single point, 2 runs (12 atoms): 14 s (72 k-points) and 17 s (162 k-points) on 4 vCPUs (Intel Xeon).", "Our DFT code, r²SCAN single point with band energies, 2 runs (12 atoms, 72 k-points): 14 s (bands at 3 k-points) and 25 s (bands at 32 k-points) on 4 vCPUs (Intel Xeon).", "Our DFT code, HSE06 single point (12 atoms, 72 k-points): 48 s on 16 vCPUs (AMD EPYC).", "Our DFT code, r²SCAN single point with band energies (12 atoms, 98 k-points, bands at 4 k-points): 17 s on 4 vCPUs (AMD EPYC).", "Our DFT code, r²SCAN DFPT Γ-point phonons, permittivity and Born charges with their ground state (12 atoms, 98 k-points, 200-point k-mesh for the density and further k-points of its own for the field's response): 59 s on 16 vCPUs (AMD EPYC).", "pydefect, finite-size charge corrections, 14 runs: 2 to 3 s each on 4 vCPUs, summing to 38 s.", "Its runs, timed or not, include those on the perfect crystal, and the semilocal search for the defect's structures."]}}